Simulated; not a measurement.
{"formula": "Rb3UO4", "space_group": "Cmmm", "property": "band gap", "method": {"name": "HSE06, without phonons or spin–orbit coupling", "program": "dft", "known_error": "We have no test on such magnets, and in our tests on four magnetic dioxides of actinides HSE06 missed the measured gap by 0.3 eV on average."}, "notes": ["Whether the gap is direct is judged in the zone of the magnetic cell, which is twice as large as the crystal's primitive cell and folds its bands.", "Spin–orbit coupling, which is left out, splits a partly filled f shell, and may change this gap markedly.", "The remaining notes are on the crystal's structure and ground state.", "The ground state's moments on uranium are the spins alone, without the orbital moments that spin–orbit coupling brings. The real moments on uranium, and their order, may be quite different, or they may vanish.", "r²SCAN+U can choose the wrong magnetic order, or give one to a crystal that really has none."], "values": {"band_gap_eV": 2.8, "gap_type": "direct", "least_direct_gap_eV": 2.8, "band_gap_with_spin_orbit_eV": null, "sizes_of_the_largest_moments_within_atomic_spheres_μB": {"U": 0.82}}, "structure": {"cell": {"a": 7.614, "b": 11.588, "c": 3.633}, "sites": [["Rb", "2a", 0, 0, 0], ["Rb", "4f", 0.25, 0.25, 0.5], ["U", "2b", 0.5, 0, 0], ["O", "4h", 0.308, 0, 0.5], ["O", "4i", 0, 0.328, 0]], "relaxed_in": "r²SCAN+U (U = 1 eV on uranium)", "starting_structure": "a guess, made by putting other elements into another crystal's structure, and relaxing or resizing it with learned potentials"}, "ground_state": {"method": "r²SCAN+U", "program": "dft", "energy_above_hull_meV_per_atom": 0, "band_gap_eV": 1.89, "band_gap_with_spin_orbit_eV": 1.77, "magnetic_order": "antiferromagnetic"}, "notes_on_the_results": {"notes": ["HSE06 with spin–orbit coupling isn't set up here for magnets. The change that the coupling makes in r²SCAN+U would leave a gap of 2.68 eV, but what it does to this partly filled shell there needn't hold in HSE06."]}, "run_times": {"this_property": ["HSE06 single point with band energies, 2 runs (16 atoms, 3×3×3 k-mesh, bands at 5 k-points, spin-polarised): 2.5 to 3.9 min each on 16 vCPUs (Intel Xeon).", "PBEsol+U single point, 2 runs (16 atoms, 8 k-points, spin-polarised): 5 to 6 s each on 4 vCPUs (Intel Xeon).", "PBEsol+U search for the lowest filling of the orbitals (16 atoms, 8 k-points, spin-polarised, light settings): 13 s on 4 vCPUs (Intel Xeon).", "Together these used 1.7 vCPU-hours."]}}